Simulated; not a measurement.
{"formula": "Sr2MgZrS5", "space_group": "Cmc2_1", "property": "Raman spectrum", "method": {"name": "harmonic modes at Γ, from force constants, Born charges and Raman tensors by perturbation theory in r²SCAN, with Placzek's formula for a powder's areas at 532 nm and 300 K, off resonance", "program": "The DFT code, with our own scripts for the modes, their symmetries and their areas", "known_error": "In our tests on 40 insulators, half of 110 measured Raman lines were met within 1.4%, and nine in ten within 7%; the line of largest area was the one that is measured strongest in 8 of 10 crystals (whose spectra we took from memory), and no efficiency was set against a measured one."}, "notes": ["Strongest means of largest area. Widths aren't calculated, and a narrow line may stand taller.", "Only a few kinds of bond are examined in naming a mode's motion, so it may also stretch others.", "Polar modes are given at their transverse frequencies, with only the Raman area that is scattered within about 15 cm⁻¹ of those. Their longitudinal and oblique waves scatter at other frequencies, and are left out of the lines, the total and the shares.", "Stability away from Γ wasn't calculated.", "The remaining notes are on the crystal's structure and ground state.", "The gap in r²SCAN is typically 20 to 30% too narrow, by our tests."], "caution": "Some of these results are doubtful; see the notes after them.", "structure": {"cell": {"a": 3.95, "b": 16.83, "c": 12.851}, "sites": [["Sr", "4a", 0, 0.0946, 0], ["Sr", "4a", 0, 0.1305, 0.3636], ["Mg", "4a", 0, 0.4486, 0.219], ["Zr", "4a", 0, 0.2196, 0.6451], ["S", "4a", 0, 0.0668, 0.6127], ["S", "4a", 0, 0.2731, 0.0075], ["S", "4a", 0, 0.3004, 0.2752], ["S", "4a", 0, 0.3667, 0.6712], ["S", "4a", 0, 0.4986, 0.8897]], "relaxed_in": "r²SCAN", "starting_structure": "a calculated one from the Alexandria database"}, "values": {"lines_allowed_by_symmetry": 51, "strongest_line_cm-1": 330, "strongest_line_percent_of_area": 18, "strongest_line_efficiency_1e-9_per_cm_per_sr": 430, "total_efficiency_1e-9_per_cm_per_sr": 2400, "lines": [{"frequency_cm-1": 42, "symmetry": "A2", "area_percent_of_strongest": null, "kinetic_energy_and_motion": "Zr 66%, S 18%"}, {"frequency_cm-1": 49, "symmetry": "A1", "area_percent_of_strongest": null, "kinetic_energy_and_motion": "Sr 34%, S 31%, Zr 28%"}, {"frequency_cm-1": 57, "symmetry": "B1", "area_percent_of_strongest": 23, "kinetic_energy_and_motion": "Zr 72%, Sr 22%"}, {"frequency_cm-1": 63, "symmetry": "A2", "area_percent_of_strongest": 37, "kinetic_energy_and_motion": "Sr 63%, Zr 22%"}, {"frequency_cm-1": 68, "symmetry": "A1", "area_percent_of_strongest": 25, "kinetic_energy_and_motion": "Sr 52%, S 19%, Zr 16%"}, {"frequency_cm-1": 71, "symmetry": "B2", "area_percent_of_strongest": 2, "kinetic_energy_and_motion": "Sr 91%"}, {"frequency_cm-1": 80, "symmetry": "A1", "area_percent_of_strongest": 16, "kinetic_energy_and_motion": "Sr 75%, S 18%"}, {"frequency_cm-1": 87, "symmetry": "B2", "area_percent_of_strongest": "<1", "kinetic_energy_and_motion": "Zr 53%, S 29%, Sr 16%"}, {"frequency_cm-1": 91, "symmetry": "A2", "area_percent_of_strongest": 20, "kinetic_energy_and_motion": "Sr 77%"}, {"frequency_cm-1": 99, "symmetry": "B1", "area_percent_of_strongest": "<1", "kinetic_energy_and_motion": "Sr 70%, S 22%"}, {"frequency_cm-1": 106, "symmetry": "B1", "area_percent_of_strongest": 2, "kinetic_energy_and_motion": "Sr 49%, S 33%"}, {"frequency_cm-1": 108, "symmetry": "A1", "area_percent_of_strongest": 6, "kinetic_energy_and_motion": "S 38%, Sr 35%"}, {"frequency_cm-1": 108, "symmetry": "A2", "area_percent_of_strongest": 4, "kinetic_energy_and_motion": "S 51%, Mg 23%, Sr 21%"}, {"frequency_cm-1": 114, "symmetry": "B2", "area_percent_of_strongest": 6, "kinetic_energy_and_motion": "Sr 76%, S 19%"}, {"frequency_cm-1": 117, "symmetry": "B2", "area_percent_of_strongest": 4, "kinetic_energy_and_motion": "Mg 51%, S 31%"}, {"frequency_cm-1": 123, "symmetry": "B2", "area_percent_of_strongest": 7, "kinetic_energy_and_motion": "Sr 56%, Mg 23%, S 20%"}, {"frequency_cm-1": 125, "symmetry": "A1", "area_percent_of_strongest": 26, "kinetic_energy_and_motion": "Sr 37%, S 34%, Mg 15%"}, {"frequency_cm-1": 128, "symmetry": "B2", "area_percent_of_strongest": 3, "kinetic_energy_and_motion": "Sr 40%, Zr 27%, S 27%"}, {"frequency_cm-1": 146, "symmetry": "A1", "area_percent_of_strongest": 49, "kinetic_energy_and_motion": "S 43%, Mg 37%"}, {"frequency_cm-1": 150, "symmetry": "B1", "area_percent_of_strongest": 3, "kinetic_energy_and_motion": "S 77%, Mg 22%"}, {"frequency_cm-1": 158, "symmetry": "A1", "area_percent_of_strongest": 16, "kinetic_energy_and_motion": "Sr 73%, S 17%"}, {"frequency_cm-1": 160, "symmetry": "A2", "area_percent_of_strongest": 27, "kinetic_energy_and_motion": "S 79%, Mg 18%"}, {"frequency_cm-1": 174, "symmetry": "B2", "area_percent_of_strongest": "<1", "kinetic_energy_and_motion": "S 43%, Sr 32%, Mg 20%"}, {"frequency_cm-1": 181, "symmetry": "B1", "area_percent_of_strongest": "<1", "kinetic_energy_and_motion": "S 97%"}, {"frequency_cm-1": 184, "symmetry": "A1", "area_percent_of_strongest": 5, "kinetic_energy_and_motion": "S 81%, Sr 15%"}, {"frequency_cm-1": 184, "symmetry": "A2", "area_percent_of_strongest": "<1", "kinetic_energy_and_motion": "S 93%"}, {"frequency_cm-1": 193, "symmetry": "B2", "area_percent_of_strongest": "<1", "kinetic_energy_and_motion": "S 88%"}, {"frequency_cm-1": 209, "symmetry": "A2", "area_percent_of_strongest": 4, "kinetic_energy_and_motion": "S 91%"}, {"frequency_cm-1": 210, "symmetry": "A1", "area_percent_of_strongest": 3, "kinetic_energy_and_motion": "S 80%"}, {"frequency_cm-1": 214, "symmetry": "B1", "area_percent_of_strongest": 4, "kinetic_energy_and_motion": "S 83%, Sr 17%"}, {"frequency_cm-1": 217, "symmetry": "A2", "area_percent_of_strongest": 2, "kinetic_energy_and_motion": "S 92%"}, {"frequency_cm-1": 219, "symmetry": "B2", "area_percent_of_strongest": 15, "kinetic_energy_and_motion": "S 83%"}, {"frequency_cm-1": 221, "symmetry": "B1", "area_percent_of_strongest": 10, "kinetic_energy_and_motion": "S 99%; stretches Zr–S"}, {"frequency_cm-1": 221, "symmetry": "B2", "area_percent_of_strongest": 4, "kinetic_energy_and_motion": "S 64%, Zr 25%"}, {"frequency_cm-1": 226, "symmetry": "A1", "area_percent_of_strongest": 12, "kinetic_energy_and_motion": "S 62%, Zr 37%; stretches Zr–S"}, {"frequency_cm-1": 242, "symmetry": "A1", "area_percent_of_strongest": 14, "kinetic_energy_and_motion": "S 65%, Zr 25%; stretches Zr–S"}, {"frequency_cm-1": 243, "symmetry": "B2", "area_percent_of_strongest": 6, "kinetic_energy_and_motion": "S 88%"}, {"frequency_cm-1": 247, "symmetry": "B2", "area_percent_of_strongest": 16, "kinetic_energy_and_motion": "S 89%; stretches Zr–S"}, {"frequency_cm-1": 255, "symmetry": "A1", "area_percent_of_strongest": 6, "kinetic_energy_and_motion": "S 84%"}, {"frequency_cm-1": 269, "symmetry": "A1", "area_percent_of_strongest": 4, "kinetic_energy_and_motion": "S 95%"}, {"frequency_cm-1": 271, "symmetry": "B2", "area_percent_of_strongest": 10, "kinetic_energy_and_motion": "S 98%"}, {"frequency_cm-1": 288, "symmetry": "A1", "area_percent_of_strongest": 7, "kinetic_energy_and_motion": "S 88%"}, {"frequency_cm-1": 294, "symmetry": "A1", "area_percent_of_strongest": 24, "kinetic_energy_and_motion": "S 87%; stretches Zr–S"}, {"frequency_cm-1": 298, "symmetry": "B2", "area_percent_of_strongest": 3, "kinetic_energy_and_motion": "S 85%; stretches Zr–S"}, {"frequency_cm-1": 307, "symmetry": "B2", "area_percent_of_strongest": 2, "kinetic_energy_and_motion": "S 64%, Zr 29%; stretches Zr–S"}, {"frequency_cm-1": 330, "symmetry": "B2", "area_percent_of_strongest": 30, "kinetic_energy_and_motion": "S 93%; stretches Zr–S"}, {"frequency_cm-1": 330, "symmetry": "A1", "area_percent_of_strongest": 100, "kinetic_energy_and_motion": "S 94%; stretches Zr–S"}, {"frequency_cm-1": 369, "symmetry": "A2", "area_percent_of_strongest": "<1", "kinetic_energy_and_motion": "Mg 53%, S 47%; stretches Mg–S"}, {"frequency_cm-1": 369, "symmetry": "B1", "area_percent_of_strongest": 1, "kinetic_energy_and_motion": "Mg 53%, S 47%; stretches Mg–S"}, {"frequency_cm-1": 405, "symmetry": "A1", "area_percent_of_strongest": 6, "kinetic_energy_and_motion": "Mg 71%, S 28%; stretches Mg–S"}, {"frequency_cm-1": 431, "symmetry": "B2", "area_percent_of_strongest": 5, "kinetic_energy_and_motion": "Mg 65%, S 34%; stretches Mg–S"}], "optical_modes_by_where_symmetry_allows_them": {"Raman": "9A2", "Raman and infrared": "17A1 + 8B1 + 17B2"}, "mean_electronic_permittivity": 5.6}, "ground_state": {"method": "r²SCAN", "program": "dft", "energy_above_hull_meV_per_atom": 36, "magnetic_order": "none"}, "notes_on_the_results": {"notes": ["Its lines under 50 cm⁻¹ aren't counted among the strongest, in the shares or in the efficiencies. They lie close to the laser's own line, and their areas go nearly as the inverse square of an unsure frequency. As calculated, and in percent of the strongest line above 50 cm⁻¹, those areas are 40 at 42 and 72 at 49 cm⁻¹.", "A spectrum might not resolve the strongest and the line at 330.3 cm⁻¹. As one line, they would have an efficiency of 557 × 10⁻⁹ per cm and steradian, but only vibrations that symmetry makes equal count as one line here.", "In the vibration at 330 cm⁻¹, with the largest move of an atom taken as 0.1 Å, the first-order changes of length include −0.01 to +0.02 Å for Mg–S (2.37 to 2.60 Å long, and changing most at 2.60), −0.11 to −0.02 Å for Zr–S (2.50 to 2.65 Å long, and changing most at 2.50) and −0.01 to +0.06 Å for Sr–S (2.92 to 3.38 Å long, and changing most at 3.08).", "For the three strongest lines above 50 cm⁻¹, the sites with at least 15% of the kinetic energy are: S4 (54%) and S1 (26%) in the A1 line at 330 cm⁻¹; Mg (37%) in the A1 line at 146 cm⁻¹; Sr1 (37%), Sr2 (26%) and Zr (22%) in the A2 line at 63 cm⁻¹. An element's sites are numbered in the structure's order.", "With a least direct gap of only 1.61 eV in r²SCAN, the Raman strengths are rough, and in our test a gap of 1.2 eV gave ZnO the wrong strongest line. They grow fast as a gap narrows, so any error in the gap shows in them, and a laser of 2.33 eV that is near the real gap, or above it, gives other strengths, by resonance."]}, "run_times": {"this_property": ["r²SCAN DFPT Γ-point phonons, permittivity and Born charges with their ground state (18 atoms, 81 k-points, further k-points of its own for the field's response): 2.0 min on 16 vCPUs (AMD EPYC).", "r²SCAN DFPT Raman tensors and χ⁽²⁾ with their ground state (18 atoms, 24 k-points, 162-point k-mesh for the density and further k-points of its own for the field's response): 15 min on 16 vCPUs (Intel Xeon).", "Together these used 4.5 vCPU-hours."]}}